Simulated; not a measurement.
{"formula": "C3H5NO", "space_group": "P2_1/c", "property": "spin–orbit splittings at the band edges", "method": {"name": "r²SCAN with spin–orbit coupling", "program": "dft", "known_error": "In our tests on 11 semiconductors with no atom heavier than tellurium, r²SCAN's split-off energies were typically 5% under the measured ones (in Carrier and Wei, arXiv:cond-mat/0403409), while its gaps are usually too narrow, and its spin splittings have had only one test against measurement (Sakano et al., arXiv:1205.3005)."}, "notes": ["The bands, and so the gap, were made self-consistent with spin–orbit coupling, with no atom moved.", "The crystal has an inversion, which with time reversal keeps every level twofold, so no band's spins are split.", "Coordinates of k are in the reciprocal axes of the conventional cell.", "The remaining notes are on the crystal's structure and ground state.", "In a crystal of molecules, the gap in r²SCAN+rVV10 was typically 35 to 45% narrower than by G₀W₀ in our tests."], "caution": "The crystal's structure or ground state is in some doubt; see the notes after the results.", "values": {"r²SCAN_gap_without_the_coupling_eV": 4.07, "r²SCAN_gap_with_the_coupling_eV": 4.08, "valence_top_at": "near k = (0, 0.46, 0.04)", "conduction_bottom_at": "near k = (0, 0.33, 0)", "valence_spin_splitting_meV": 0, "valence_spin_splitting_coefficient_α_eV_Å": 0, "conduction_spin_splitting_meV": 0, "conduction_spin_splitting_coefficient_α_eV_Å": 0}, "structure": {"cell": {"a": 8.14, "b": 5.559, "c": 9.705, "beta": 122.32}, "sites": [["C", "4e", 0.1409, 0.1566, 0.3809], ["C", "4e", 0.2135, 0.5151, 0.9937], ["C", "4e", 0.3258, 0.7187, 0.9867], ["H", "4e", 0.0578, 0.1948, 0.8851], ["H", "4e", 0.1641, 0.1527, 0.2807], ["H", "4e", 0.1939, 0.512, 0.096], ["H", "4e", 0.3776, 0.6509, 0.7045], ["H", "4e", 0.4826, 0.4872, 0.6146], ["O", "4e", 0.3475, 0.7524, 0.3698], ["N", "4e", 0.4011, 0.629, 0.6123]], "relaxed_in": "r²SCAN+rVV10", "starting_structure": "a measured one from the Crystallography Open Database"}, "ground_state": {"method": "r²SCAN+rVV10", "program": "dft", "energy_above_hull_meV_per_atom": 173, "magnetic_order": "none"}, "notes_on_the_results": {"notes": ["Without the coupling, neither edge is a threefold level that lies clear of the other bands, so no split-off energy is given.", "The remaining notes are on the crystal's structure and ground state.", "Its volume ends 7% smaller than in the measured structure from which it began. The calculation leaves out thermal and zero-point expansion.", "Another structure of this formula, a measured one (COD 4500780) in space group P-1, made of separate C₆H₁₀O₂N₂ molecules, lies 58 meV per atom below the crystal."]}, "run_times": {"this_property": ["r²SCAN single point (40 atoms, 24 k-points): 24 s on 4 vCPUs (Intel Xeon).", "r²SCAN single point (40 atoms, 120 k-points): 14 s on 16 vCPUs (Intel Xeon).", "r²SCAN single point with band energies, 3 runs (40 atoms, 24 k-points): from 8 s (bands at 9 k-points) to 14 s (bands at 71 k-points) on 16 vCPUs, summing to 31 s.", "r²SCAN+SOC single point with band energies (40 atoms, 24 k-points, with a search for the band edges over many further k-points): 41 s on 16 vCPUs (Intel Xeon).", "Together these used 25 vCPU-minutes."]}}